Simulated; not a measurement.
{"formula": "Ca2Sn3O8", "space_group": "P6_3mc", "property": "phonon spectrum", "method": {"name": "harmonic phonons by finite displacements in r²SCAN", "program": "The DFT code for the forces and phonopy 4.13 for the interpolation, with our own scripts for the force constants and sums", "known_error": "In our tests of r²SCAN on insulators without moments, the highest optical frequency at Γ, without any longitudinal shift, was typically 1.3% from the measured one (91 crystals) and the entropy at 298 K 1.2% (62), with nine in ten within about 6 and 4%, but one soft polar mode was 30% too low."}, "notes": ["The force constants are from frozen waves at 4 distinct wavevectors, on a superlattice that is at least 12 Å across.", "The LO–TO splitting is from Born charges and ε∞ found by perturbation theory with r²SCAN.", "The optical frequencies at Γ are without the shift of the longitudinal modes.", "The sums over the modes are given whether or not the crystal survives to each temperature, and leave out anharmonicity and thermal expansion.", "An instability between the calculated wavevectors could be missed, as could a weak one to a uniform strain.", "The Debye temperature is that of a Debye spectrum with the same mean frequency, and can lie far from the usual one, which rests on the sound waves.", "The dispersion's lines are in the reciprocal axes of the conventional cell, and run from Γ up to the wave that doubles the primitive cell. A point with * is interpolated, which is least sure for the lowest branches, and can make a real mode imaginary. At ζ = 0 the longitudinal modes have their shift for that direction.", "The values leave out spin–orbit coupling.", "The remaining notes are on the crystal's structure and ground state.", "The gap in r²SCAN is typically 20 to 30% too narrow, by our tests."], "caution": "The crystal's structure or ground state is in some doubt; see the notes after the results.", "structure": {"cell": {"a": 6.391, "c": 10.432}, "sites": [["Ca", "2b", "1/3", "2/3", 0], ["Ca", "2b", "1/3", "2/3", 0.3845], ["Sn", "6c", 0.1643, 0.8357, 0.6693], ["O", "2a", 0, 0, 0.065], ["O", "2b", "1/3", "2/3", 0.7772], ["O", "6c", 0.161, 0.839, 0.2626], ["O", "6c", 0.4765, 0.5235, 0.5597]], "relaxed_in": "r²SCAN", "starting_structure": "a calculated one from the Alexandria database"}, "values": {"has_imaginary_modes": false, "highest_frequency_cm-1": 662, "optical_frequencies_at_gamma_cm-1": [59, 59, 97, 117, 118, 125, 125, 126, 126, 153, 153, 162, 164, 164, 181, 181, 191, 197, 197, 237, 237, 253, 253, 255, 269, 279, 279, 286, 295, 295, 299, 330, 330, 344, 344, 350, 354, 357, 362, 373, 373, 374, 374, 404, 404, 408, 408, 430, 435, 469, 483, 483, 487, 491, 494, 494, 494, 514, 521, 521, 527, 527, 531, 549, 549, 550, 550, 593, 593, 594, 594, 613, 632, 642, 652], "highest_longitudinal_frequency_at_gamma_cm-1": 662, "frequencies_at_zone_boundary_cm-1": {"A": [36, 36, 36, 36, 71, 71, 118, 118, 126, 126, 126, 126, 160, 160, 160, 160, 182, 182, 189, 189, 189, 189, 242, 242, 242, 242, 281, 281, 288, 288, 288, 288, 293, 293, 338, 338, 338, 338, 354, 354, 358, 358, 374, 374, 374, 374, 406, 406, 406, 406, 438, 438, 489, 489, 489, 489, 493, 493, 494, 494, 524, 524, 524, 524, 542, 542, 550, 550, 550, 550, 593, 593, 593, 593, 635, 635, 658, 658], "L": [58, 58, 76, 76, 97, 97, 111, 111, 131, 131, 145, 145, 167, 167, 170, 170, 192, 192, 195, 195, 218, 218, 230, 230, 236, 236, 245, 245, 266, 266, 274, 274, 286, 286, 328, 328, 340, 340, 359, 359, 362, 362, 391, 391, 405, 405, 420, 420, 421, 421, 444, 444, 459, 459, 482, 482, 486, 486, 513, 513, 524, 524, 530, 530, 559, 559, 566, 566, 585, 585, 594, 594, 609, 609, 612, 612, 646, 646], "M": [62, 65, 71, 83, 85, 100, 102, 121, 122, 134, 137, 146, 162, 170, 175, 180, 187, 193, 194, 201, 212, 222, 222, 235, 236, 241, 243, 250, 259, 269, 269, 280, 281, 288, 325, 330, 330, 348, 353, 362, 363, 364, 390, 392, 402, 408, 419, 420, 420, 428, 442, 447, 457, 461, 461, 477, 492, 497, 513, 515, 519, 523, 523, 552, 559, 560, 560, 571, 576, 584, 586, 596, 611, 612, 613, 614, 645, 647]}, "dispersion_cm-1": {"(ζ, 0, 0)": {"ζ = 0": [0, 0, 0, 59, 59, 97, 117, 118, 125, 125, 126, 127, 153, 153, 162, 164, 164, 181, 181, 191, 197, 199, 237, 237, 253, 255, 261, 269, 279, 279, 286, 295, 295, 299, 330, 330, 344, 344, 350, 354, 357, 362, 373, 373, 374, 387, 404, 408, 408, 430, 435, 469, 480, 483, 483, 487, 491, 494, 494, 506, 514, 521, 527, 527, 531, 531, 549, 549, 550, 593, 593, 593, 594, 613, 632, 642, 652, 653], "ζ = 1/4*": [35, 44, 74, 76, 94, 104, 109, 111, 121, 122, 127, 130, 146, 159, 167, 179, 182, 184, 185, 193, 199, 208, 232, 233, 244, 249, 256, 260, 274, 276, 281, 285, 288, 296, 330, 331, 334, 347, 351, 359, 361, 366, 383, 384, 392, 395, 404, 406, 416, 427, 444, 458, 461, 471, 476, 481, 492, 504, 507, 513, 516, 518, 524, 535, 542, 553, 553, 557, 562, 590, 591, 598, 600, 612, 624, 636, 643, 651], "ζ = 1/2": [62, 65, 71, 83, 85, 100, 102, 121, 122, 134, 137, 146, 162, 170, 175, 180, 187, 193, 194, 201, 212, 222, 222, 235, 236, 241, 243, 250, 259, 269, 269, 280, 281, 288, 325, 330, 330, 348, 353, 362, 363, 364, 390, 392, 402, 408, 419, 420, 420, 428, 442, 447, 457, 461, 461, 477, 492, 497, 513, 515, 519, 523, 523, 552, 559, 560, 560, 571, 576, 584, 586, 596, 611, 612, 613, 614, 645, 647]}, "(ζ, ζ, 0)": {"ζ = 0": [0, 0, 0, 59, 59, 97, 117, 118, 125, 125, 126, 127, 153, 153, 162, 164, 164, 181, 181, 191, 197, 199, 237, 237, 253, 255, 261, 269, 279, 279, 286, 295, 295, 299, 330, 330, 344, 344, 350, 354, 357, 362, 373, 373, 374, 387, 404, 408, 408, 430, 435, 469, 480, 483, 483, 487, 491, 494, 494, 506, 514, 521, 527, 527, 531, 531, 549, 549, 550, 593, 593, 593, 594, 613, 632, 642, 652, 653], "ζ = 1/3*": [61, 61, 70, 104, 104, 105, 117, 121, 131, 131, 144, 144, 147, 147, 175, 187, 187, 194, 194, 208, 221, 221, 223, 233, 245, 246, 246, 252, 252, 259, 262, 262, 288, 288, 321, 328, 341, 344, 344, 367, 381, 381, 381, 385, 394, 394, 430, 430, 437, 437, 444, 451, 451, 454, 471, 471, 482, 487, 487, 489, 525, 532, 550, 550, 560, 571, 573, 573, 577, 577, 594, 594, 603, 603, 613, 618, 644, 644], "ζ = 1/2": [62, 65, 71, 83, 85, 100, 102, 121, 122, 134, 137, 146, 162, 170, 175, 180, 187, 193, 194, 201, 212, 222, 222, 235, 236, 241, 243, 250, 259, 269, 269, 280, 281, 288, 325, 330, 330, 348, 353, 362, 363, 364, 390, 392, 402, 408, 419, 420, 420, 428, 442, 447, 457, 461, 461, 477, 492, 497, 513, 515, 519, 523, 523, 552, 559, 560, 560, 571, 576, 584, 586, 596, 611, 612, 613, 614, 645, 647]}, "(0, 0, ζ)": {"ζ = 0": [0, 0, 0, 59, 59, 97, 117, 118, 125, 125, 126, 126, 153, 153, 164, 164, 179, 181, 181, 191, 197, 197, 237, 237, 253, 253, 269, 279, 279, 286, 286, 295, 295, 305, 330, 330, 344, 344, 350, 354, 358, 362, 373, 373, 374, 374, 404, 404, 408, 408, 435, 443, 478, 483, 483, 491, 494, 494, 494, 514, 521, 521, 527, 527, 531, 547, 549, 549, 550, 550, 593, 593, 594, 594, 631, 642, 652, 662], "ζ = 1/4*": [18, 18, 39, 52, 52, 91, 117, 118, 126, 126, 126, 126, 156, 156, 163, 163, 180, 183, 183, 187, 195, 195, 238, 238, 248, 248, 274, 282, 282, 285, 287, 293, 293, 302, 333, 333, 343, 343, 351, 355, 357, 360, 373, 373, 374, 374, 405, 405, 408, 408, 436, 441, 483, 484, 484, 492, 493, 493, 494, 507, 522, 522, 526, 526, 536, 546, 550, 550, 550, 550, 593, 593, 594, 594, 632, 639, 655, 661], "ζ = 1/2": [36, 36, 36, 36, 71, 71, 118, 118, 126, 126, 126, 126, 160, 160, 160, 160, 182, 182, 189, 189, 189, 189, 242, 242, 242, 242, 281, 281, 288, 288, 288, 288, 293, 293, 338, 338, 338, 338, 354, 354, 358, 358, 374, 374, 374, 374, 406, 406, 406, 406, 438, 438, 489, 489, 489, 489, 493, 493, 494, 494, 524, 524, 524, 524, 542, 542, 550, 550, 550, 550, 593, 593, 593, 593, 635, 635, 658, 658]}}, "density_of_states": {"bin_width_cm-1": 40, "percent_of_modes": [0, 4, 6, 6, 9, 5, 9, 4, 7, 8, 6, 7, 7, 8, 7, 5, 3]}, "mean_frequency_cm-1": 351, "mean_frequency_by_element_cm-1": {"Ca": 235, "Sn": 203, "O": 436}, "debye_temperature_of_the_mean_frequency_K": 674, "widest_gap_cm-1": 16, "branch_groups": [{"branches": 34, "range_cm-1": [0, 305], "kinetic_energy_percent": {"Sn": 44, "Ca": 32, "O": 24}}, {"branches": 44, "range_cm-1": [321, 662], "kinetic_energy_percent": {"O": 90}}], "zero_point_energy_meV_per_atom": 65.3, "vibrational_free_energy_meV_per_atom": {"50 K": 65, "100 K": 64, "200 K": 55, "298 K": 39, "600 K": -47, "1000 K": -216}, "vibrational_entropy_J_per_K_mol_atoms": {"50 K": 1.3, "100 K": 4.6, "200 K": 12.2, "298 K": 19.1, "600 K": 34.2, "1000 K": 46.4}, "isochoric_heat_capacity_J_per_K_mol_atoms": {"50 K": 2.7, "100 K": 7.4, "200 K": 15.1, "298 K": 19.2, "600 K": 23.2, "1000 K": 24.3}, "isochoric_specific_heat_at_298_K_J_per_g_K": 0.443, "mean_on_site_force_constant_N_per_m": {"Ca": 154, "Sn": 406, "O": 198}, "rms_displacement_along_one_axis_at_298_K_Å": {"Ca": 0.087, "Sn": 0.072, "O": 0.088}, "rms_displacement_along_one_axis_at_0_K_Å": {"Ca": 0.047, "Sn": 0.032, "O": 0.055}, "rms_displacement_by_axis_at_298_K_Å": {"Ca": {"c": 0.096, "perpendicular to c": 0.082}, "Sn": {"c": 0.088, "perpendicular to c": 0.062}, "O": {"c": 0.099, "perpendicular to c": 0.082}}}, "ground_state": {"method": "r²SCAN", "program": "dft", "energy_above_hull_meV_per_atom": 81, "magnetic_order": "none"}, "notes_on_the_results": {"notes": ["The zone's boundary is listed only where a wave doubles the cell. The softest mode there has 66% of its kinetic energy on Sn, 22% on O and 12% on Ca, and moves the atoms mostly perpendicular to c.", "The remaining notes are on the crystal's structure and ground state.", "Another structure of this formula, one from the Materials Project in space group C2/m, lies 65 meV per atom below the crystal."]}, "run_times": {"this_property": ["r²SCAN single point (26 atoms, 144 k-points): 52 s on 4 vCPUs (AMD EPYC).", "r²SCAN single point, 76 runs: from 32 s (26 atoms, 144 k-points) to 1.8 min (52 atoms, 72 k-points) on 16 vCPUs (AMD EPYC), summing to 89 min.", "r²SCAN DFPT permittivity and Born charges with their ground state (26 atoms, 75 k-points, further k-points of its own for the field's response): 37 s on 16 vCPUs (AMD EPYC).", "phonopy, phonon spectrum and thermal properties from given force constants (26 atoms): 6 s on 4 vCPUs (AMD EPYC).", "phonopy, phonon density of states from given force constants (26 atoms): 3 s on 4 vCPUs (AMD EPYC).", "phonopy, phonon dispersion from given force constants (26 atoms): 2 s on 4 vCPUs (AMD EPYC).", "Together these used 24 vCPU-hours."]}}